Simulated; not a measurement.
{"material": "amorphous Hf₀.₉Zr₀.₁O₂ on GaN", "family": "amorphous insulators on GaN and silicon carbide", "design": {"channel": "GaN", "host": "Hf", "guest": "Zr", "share": 0.1, "nitrogen": 0}, "what": "one cell of amorphous Hf₀.₉Zr₀.₁O₂", "formula": "Hf30Zr3O66", "method": "Quenched from the melt with the learned potential PET-MAD, which also gave the vibrations, and relaxed with its cell in r²SCAN (our DFT code). The gap with vibrations is from one snapshot, so its difference from the gap at rest is noisy. A gap is at Γ. It passes over one filled level for every 20 anions, and up to as many empty ones that are spread over fewer than ten atoms. The optical permittivity is from r²SCAN in VASP.", "check_against_measurements": {"summary": "Barriers for holes were compared with 18 photoemission values from three groups, mostly of simple oxides on GaN. A change of insulator within one group's values was 0.63 eV off, against 1.03 eV for predicting no change, but among the metal oxides alone it was hardly better than predicting no change. Barriers for electrons failed the same check (1.6 eV off, no better than no change), and oxynitrides, the interface's own dipole and the other properties are unchecked.", "properties": {"barrier for holes": {"bar": "missed, with an error in a change of 0.63 eV, where 0.5 was allowed and predicting no change gives 1.03", "least_change_taken_as_resolved": "0.65 eV"}}, "failed": {"barrier for electrons": "an error in a change of 1.63 eV, against a bar of 0.50 and 1.60 for predicting no change"}}, "known_limit": "Against 12 measured cases on GaN and SiC, ten of this method's conduction edges were within about 0.8 eV, as often high as low. MgO's was about 3 eV too low, and that of an oxide of Al and Ti 1.5 eV too high. So a change in the barrier for electrons between insulators was no better than predicting none.", "caveats": ["By our own rule, a cell is partly crystallised if its cations' strongest Bragg peak is over half a perfect crystal's. Glassy ones have 0.15 to 0.4 of it, and some lie between.", "The hybrid's gaps of these glasses can miss those of real films by about 2 eV either way. Silica's is 9.9 eV against a measured 8.9 (Afanas'ev and Stesmans, 2000), and MgO's barriers on GaN are 2.3 eV for holes and 0.1 for electrons, against a measured 1.2 and 2.8 (Supardan and colleagues, 2019)."], "quench_ps": 14.4, "partly_crystallised": false, "density_g_cm3": 8.118, "optical_permittivity_zz": 3.935, "gap_ev": {"r2scan": 4.618, "hse06": 5.693, "dielectric_dependent_pbe0": 6.49, "dielectric_dependent_pbe0_with_vibrations": 5.868}, "cations": {"Hf": {"anions_around": 6.333, "median_bond_angstrom": 2.091}, "Zr": {"anions_around": 7.0, "median_bond_angstrom": 2.165}}, "largest_force_left_ev_angstrom": 0.052, "structure_from_learned_potential": {"lattice_angstrom": [[11.136, 0.0, 0.0], [0.0, 11.136, 0.0], [0.0, 0.0, 11.136]], "sites_fractional": [["Hf", 0.7249, 0.9536, 0.4769], ["O", 0.2515, 0.2614, 0.3613], ["O", 0.1896, 0.0703, 0.9779], ["O", 0.0885, 0.7425, 0.1981], ["Hf", 0.8036, 0.1969, 0.3365], ["Hf", 0.9333, 0.46, 0.4263], ["Hf", 0.4016, 0.3316, 0.7815], ["Hf", 0.1199, 0.2624, 0.6362], ["O", 0.9826, 0.1805, 0.9612], ["O", 0.509, 0.663, 0.9492], ["O", 0.6894, 0.0283, 0.0095], ["Hf", 0.8039, 0.5415, 0.7021], ["O", 0.5318, 0.8857, 0.1532], ["O", 0.5599, 0.8458, 0.8363], ["O", 0.2965, 0.833, 0.8887], ["Hf", 0.0154, 0.573, 0.1707], ["Hf", 0.5572, 0.0171, 0.7855], ["O", 0.9233, 0.4834, 0.8304], ["Hf", 0.7217, 0.9114, 0.155], ["O", 0.9583, 0.1698, 0.6879], ["O", 0.6972, 0.1272, 0.7358], ["O", 0.5168, 0.2251, 0.8762], ["O", 0.7715, 0.289, 0.9524], ["O", 0.3918, 0.4437, 0.1894], ["O", 0.1351, 0.0482, 0.2186], ["Hf", 0.0207, 0.0293, 0.0832], ["O", 0.2947, 0.8976, 0.1096], ["O", 0.1326, 0.1191, 0.5275], ["Hf", 0.9888, 0.9999, 0.5841], ["Hf", 0.3945, 0.8339, 0.2642], ["Hf", 0.6802, 0.246, 0.6049], ["O", 0.4581, 0.4997, 0.8008], ["O", 0.847, 0.8938, 0.591], ["O", 0.4068, 0.469, 0.4621], ["Hf", 0.1002, 0.5086, 0.9129], ["Hf", 0.4493, 0.8337, 0.9916], ["O", 0.0558, 0.9166, 0.4265], ["Hf", 0.6242, 0.1911, 0.019], ["O", 0.5113, 0.2919, 0.6297], ["O", 0.3917, 0.1016, 0.4796], ["Hf", 0.2104, 0.043, 0.383], ["O", 0.1095, 0.9477, 0.7071], ["O", 0.5752, 0.477, 0.0619], ["O", 0.5165, 0.2811, 0.3593], ["O", 0.8999, 0.3488, 0.2801], ["Zr", 0.3797, 0.5406, 0.016], ["Hf", 0.3809, 0.2936, 0.4864], ["O", 0.8452, 0.5075, 0.0988], ["O", 0.0458, 0.3852, 0.0442], ["O", 0.6971, 0.2868, 0.1758], ["O", 0.6337, 0.5223, 0.3431], ["O", 0.5353, 0.9214, 0.3961], ["Hf", 0.2278, 0.3821, 0.2258], ["O", 0.0671, 0.8894, 0.9786], ["O", 0.6355, 0.58, 0.6268], ["Hf", 0.896, 0.2867, 0.8152], ["Hf", 0.9581, 0.8119, 0.3139], ["O", 0.0229, 0.6444, 0.9953], ["O", 0.3632, 0.0326, 0.269], ["O", 0.7143, 0.6314, 0.8372], ["O", 0.3893, 0.9933, 0.7068], ["O", 0.901, 0.148, 0.1786], ["O", 0.3597, 0.7012, 0.1078], ["O", 0.7689, 0.366, 0.7097], ["O", 0.435, 0.0198, 0.9496], ["O", 0.2505, 0.1801, 0.7929], ["Hf", 0.1762, 0.759, 0.0246], ["O", 0.4552, 0.7331, 0.611], ["Hf", 0.4303, 0.9057, 0.5487], ["Hf", 0.7085, 0.5925, 0.015], ["O", 0.2947, 0.8826, 0.4214], ["Hf", 0.5669, 0.4068, 0.2343], ["O", 0.0914, 0.4701, 0.3055], ["Hf", 0.1612, 0.2454, 0.9424], ["O", 0.2391, 0.6197, 0.9007], ["O", 0.2845, 0.3411, 0.6347], ["O", 0.7765, 0.8453, 0.3389], ["Hf", 0.3332, 0.0787, 0.0973], ["O", 0.282, 0.3893, 0.9191], ["O", 0.7906, 0.3266, 0.4724], ["Hf", 0.2388, 0.9865, 0.8151], ["O", 0.8727, 0.0749, 0.4469], ["O", 0.9254, 0.6308, 0.3205], ["O", 0.4479, 0.6952, 0.3503], ["O", 0.4916, 0.1714, 0.1436], ["O", 0.7189, 0.7451, 0.0905], ["O", 0.5971, 0.9454, 0.6177], ["O", 0.9083, 0.9088, 0.1642], ["Hf", 0.5402, 0.6618, 0.7631], ["O", 0.0779, 0.3403, 0.8035], ["O", 0.0429, 0.3772, 0.5354], ["Hf", 0.5216, 0.1015, 0.3269], ["O", 0.1963, 0.5295, 0.1021], ["O", 0.6895, 0.0591, 0.2646], ["Zr", 0.5237, 0.5937, 0.4695], ["O", 0.2424, 0.2444, 0.1087], ["O", 0.6536, 0.1301, 0.467], ["Zr", 0.8837, 0.3121, 0.0998], ["O", 0.8901, 0.5752, 0.5579]]}, "structure_after_r2scan": {"lattice_angstrom": [[10.97, 0.252, -0.154], [0.252, 11.578, -0.269], [-0.154, -0.269, 10.78]], "sites_fractional": [["Hf", 0.7266, 0.9685, 0.4827], ["O", 0.229, 0.3445, 0.3716], ["O", 0.175, 0.0619, 0.9657], ["O", 0.0789, 0.7614, 0.2025], ["Hf", 0.7897, 0.2007, 0.332], ["Hf", 0.8834, 0.4881, 0.3929], ["Hf", 0.3858, 0.3034, 0.7916], ["Hf", 0.0862, 0.291, 0.6176], ["O", 0.9724, 0.174, 0.9612], ["O", 0.5187, 0.6566, 0.943], ["O", 0.689, 0.0307, 0.9855], ["Hf", 0.8491, 0.5067, 0.6907], ["O", 0.5395, 0.8768, 0.1481], ["O", 0.5798, 0.8534, 0.8679], ["O", 0.2845, 0.8281, 0.8783], ["Hf", 0.0108, 0.6027, 0.1715], ["Hf", 0.5731, 0.0067, 0.8065], ["O", 0.9973, 0.5611, 0.7635], ["Hf", 0.7224, 0.9145, 0.1426], ["O", 0.9725, 0.157, 0.6833], ["O", 0.7087, 0.1302, 0.7304], ["O", 0.5143, 0.2, 0.8851], ["O", 0.7542, 0.2785, 0.9639], ["O", 0.3825, 0.4238, 0.1744], ["O", 0.1484, 0.0558, 0.217], ["Hf", 0.0154, 0.0358, 0.0885], ["O", 0.2921, 0.8791, 0.1096], ["O", 0.1214, 0.1429, 0.5062], ["Hf", 0.0074, 0.0114, 0.5676], ["Hf", 0.4181, 0.825, 0.2705], ["Hf", 0.6643, 0.2801, 0.6021], ["O", 0.4551, 0.4618, 0.8401], ["O", 0.8879, 0.8829, 0.5308], ["O", 0.4674, 0.4843, 0.4278], ["Hf", 0.108, 0.5099, 0.9014], ["Hf", 0.445, 0.8225, 0.9829], ["O", 0.0815, 0.9293, 0.4124], ["Hf", 0.6165, 0.183, 0.0468], ["O", 0.487, 0.2871, 0.6357], ["O", 0.3607, 0.1514, 0.4516], ["Hf", 0.2253, 0.0334, 0.391], ["O", 0.1317, 0.9512, 0.6853], ["O", 0.5747, 0.5019, 0.0928], ["O", 0.5134, 0.283, 0.3607], ["O", 0.8919, 0.3385, 0.2881], ["Zr", 0.3823, 0.5404, 0.0297], ["Hf", 0.3714, 0.3302, 0.479], ["O", 0.8471, 0.5076, 0.1061], ["O", 0.0489, 0.3829, 0.0442], ["O", 0.6797, 0.299, 0.1862], ["O", 0.6904, 0.5221, 0.3302], ["O", 0.5454, 0.9453, 0.4133], ["Hf", 0.2006, 0.391, 0.2011], ["O", 0.0412, 0.8909, 0.9796], ["O", 0.6232, 0.4744, 0.635], ["Hf", 0.8491, 0.2033, 0.8139], ["Hf", 0.9456, 0.8321, 0.3329], ["O", 0.0199, 0.6446, 0.9915], ["O", 0.3709, 0.0077, 0.2701], ["O", 0.7306, 0.5703, 0.8402], ["O", 0.4125, 0.971, 0.6975], ["O", 0.891, 0.157, 0.1715], ["O", 0.393, 0.6911, 0.1385], ["O", 0.8003, 0.3417, 0.7232], ["O", 0.417, 0.0052, 0.9476], ["O", 0.2598, 0.1741, 0.795], ["Hf", 0.158, 0.7703, 0.0183], ["O", 0.5145, 0.6948, 0.638], ["Hf", 0.4753, 0.8554, 0.5562], ["Hf", 0.7068, 0.5964, 0.028], ["O", 0.3233, 0.8805, 0.4411], ["Hf", 0.555, 0.42, 0.2569], ["O", 0.0511, 0.4806, 0.2925], ["Hf", 0.1458, 0.2402, 0.9333], ["O", 0.2464, 0.6178, 0.9108], ["O", 0.2581, 0.349, 0.636], ["O", 0.757, 0.8679, 0.3261], ["Hf", 0.3148, 0.0666, 0.1011], ["O", 0.263, 0.3824, 0.9226], ["O", 0.7542, 0.336, 0.4631], ["Hf", 0.2598, 0.9854, 0.8054], ["O", 0.8683, 0.0836, 0.4432], ["O", 0.9127, 0.6597, 0.3285], ["O", 0.5137, 0.729, 0.4014], ["O", 0.4666, 0.1595, 0.1476], ["O", 0.7488, 0.7491, 0.0847], ["O", 0.6344, 0.9227, 0.6351], ["O", 0.9065, 0.9315, 0.1793], ["Hf", 0.5537, 0.5821, 0.7717], ["O", 0.0543, 0.3396, 0.7996], ["O", 0.9713, 0.4154, 0.55], ["Hf", 0.5084, 0.1098, 0.3354], ["O", 0.1929, 0.5469, 0.1186], ["O", 0.6743, 0.0792, 0.2369], ["Zr", 0.6017, 0.5896, 0.4829], ["O", 0.2279, 0.2344, 0.1069], ["O", 0.6484, 0.1379, 0.4769], ["Zr", 0.8817, 0.3214, 0.099], ["O", 0.7957, 0.5897, 0.541]]}, "run_times": ["r²SCAN and HSE06 on the channel's crystal in our DFT code (4 atoms): 11 s on 16 vCPUs (Intel Xeon).", "melt, quench and vibrations of the glass with PET-MAD, 6 runs (99 atoms): 1,699 to 2,197 s each on 4 vCPUs (AMD EPYC).", "r²SCAN relaxation of the glass in our DFT code, 6 runs (99 atoms): 256 to 1,039 s each on 16 vCPUs (AMD EPYC, Intel Xeon).", "levels of the glass in our DFT code, once with HSE06 and twice with dielectric-dependent PBE0, 6 runs (99 atoms): 452 to 1,726 s each on 16 vCPUs (AMD EPYC, Intel Xeon).", "melt and quench of the insulator on the channel with PET-MAD, 10 runs (282 atoms): 1,193 to 2,092 s each on 16 vCPUs (AMD EPYC).", "r²SCAN relaxation of the stack in our DFT code, 10 runs (372 atoms): 417 to 1,278 s each on 16 vCPUs (AMD EPYC, Intel Xeon)."]}